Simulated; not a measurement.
{"conductor": "Ir (fcc)", "boundary": "Σ5 (210)[001] symmetric tilt boundary", "disorientation_deg": 36.9, "guest": "W", "series": ["The resistance that guests add to the Σ5 (210)[001] symmetric tilt boundary of Ir (fcc)", "The resistance that W adds to conductors' grain boundaries"], "method": "Landauer transmission at zero bias between two semi-infinite perfect crystals, from plane-wave PAW DFT in our DFT code, in r²SCAN, PBEsol, LAK (the meta-GGA of Lebeda, Aschebrock and Kümmel) and PBEsol+SOC (with spin–orbit coupling), all on one structure. The junction's potential comes from a slab of 55 atoms, with about 15 Å or more of each crystal, k-points that span 38 Å or more, a Gaussian smearing of 0.1 eV and no search for lower electronic states. Each crystal's potential comes from a bulk run of its own. The plane waves fade out smoothly around 570 eV in r²SCAN, 330 eV in PBEsol, 570 eV in LAK and 330 eV in PBEsol+SOC. The conductance per area, G, is averaged over the electrons' energies at 300 K, with the atoms at rest, and is summed over 924 inequivalent k-points in r²SCAN, which the program refined. With G₁ and G₂ the perfect crystals' ballistic conductances, the specific resistance is 1/G − (1/G₁ + 1/G₂)/2, a formula that takes the arriving electrons' directions to be randomised. 1 fΩ m² is 10⁻¹⁵ Ω m². Those sizes and methods are of the cell with 6.05 guests per nm². The clean boundary has the same cutoffs, in its own repeat.", "structure_found_by": "The clean boundary is flat, ordered and at 0 K. 5,099 trials on interatomic potentials, ranked by the learned potential PET-MAD, proposed its forms. r²SCAN relaxed the best in a periodic bicrystal, whose boundaries are about 13 Å apart, and this is the lowest that ended soundly, or the simplest that ties with it. It was then set between two perfect crystals at r²SCAN's lattice, which were held at the offset of that bicrystal's grains, and r²SCAN relaxed the 18 Å between them again, in a slab with about 7 Å or more of each. At 1.21 guests per nm², a learned potential proposed the guest's sites, r²SCAN relaxed 8 of them, and the lowest sound one was taken. Each denser cell starts from that site in a smaller repeat, with no new search, so it needn't be the lowest form at its coverage, and whether it would form wasn't calculated. Every cell was relaxed as a bicrystal with guests at one of its two boundaries, whose grains could part and slide, and then between perfect crystals as the clean one was. The guests are an ordered array, and not a random one. The dilute guest had no moment over 0.1 μB, so no cell has spin.", "tests": "On 15 ordered grain boundaries in 11 conductors, 25 Å of each crystal in the slab changed the resistance by at most 0.5%. Relaxing a region about 10 Å thicker around each of those boundaries changed its resistance by at most 2%. As a second code, SIESTA with TBtrans repeated 200 of our smaller ordered boundaries in PBEsol, on the same structures and by the same formula. Of those, 95 had a guest, and 183 were drawn at random. It gave no result on 2 more. Our DFT code's whole resistance differed from SIESTA's by a median 1.3%, and by at most 20%. In seven null tests, in which the guest was the host's own atom in a shaken supercell, the resistance came within 1.5% of the clean boundary's, and our margin for a real change is twice that. Without the refined run, what the guests add in the main method moved by a median 0.2% of the clean boundary's resistance, and by at most 3%, in 51 cells of 19 cases. A null test at copper's coherent twin was then 3.6% off, so without that run the margin is 7% at a boundary that reflects under a tenth.", "lab_check": "We found no usable measurement of what a known amount of an impurity adds to a boundary's resistance. On elemental metals' clean boundaries this method missed its lab check, as in earlier studies, since real polycrystals resisted up to several times as much.", "the_dilute_site": {"about": "In r²SCAN, PBEsol and RPBE, on r²SCAN's structures, scaled to each method's lattice, at a fixed length and at 0 K. A negative energy favours the boundary over the guest's lowest site in the bulk. In 20 tests, twice the area moved such an energy by about 0.04 eV on average (3 to 6% of the mean size), and by 0.2 eV at most. The lab check above isn't of these energies.", "sort": "in place of Ir", "distance_from_the_boundary's_plane_A": 2.66, "segregation_energy_eV": {"r²SCAN": -0.11, "PBEsol": -0.11, "RPBE": -0.1}}, "by_coverage": [{"guests_per_nm2": 1.21, "guests'_spacing_along_their_rows_and_between_those_A": [8.6, 9.6], "doubts": ["Some of these results are doubtful; see the notes after them."], "results": {"r²SCAN": {"specific_resistance_fOhm_m2": 0.528, "conductance_per_fOhm_m2": 0.9847, "perfect_crystal's_ballistic_conductance_per_fOhm_m2": 2.05, "percent_of_channels_reflected": 52.0, "program's_estimate_of_the_k_sum's_error_in_the_conductance_percent": 0.9}, "PBEsol": {"specific_resistance_fOhm_m2": 0.517, "conductance_per_fOhm_m2": 0.9989, "perfect_crystal's_ballistic_conductance_per_fOhm_m2": 2.07, "percent_of_channels_reflected": 51.6, "program's_estimate_of_the_k_sum's_error_in_the_conductance_percent": 0.8}, "LAK": {"specific_resistance_fOhm_m2": 0.561, "conductance_per_fOhm_m2": 0.9475, "perfect_crystal's_ballistic_conductance_per_fOhm_m2": 2.02, "percent_of_channels_reflected": 53.1, "program's_estimate_of_the_k_sum's_error_in_the_conductance_percent": 0.9}, "PBEsol+SOC": {"specific_resistance_fOhm_m2": 0.566, "conductance_per_fOhm_m2": 0.9281, "perfect_crystal's_ballistic_conductance_per_fOhm_m2": 1.96, "percent_of_channels_reflected": 52.5, "program's_estimate_of_the_k_sum's_error_in_the_conductance_percent": 0.9}}, "clean_boundary's_specific_resistance_fOhm_m2": {"r²SCAN": 0.456, "PBEsol": 0.448, "LAK": 0.485, "PBEsol+SOC": 0.496}, "added_resistance_fOhm_m2": {"r²SCAN": 0.073, "PBEsol": 0.069, "LAK": 0.076, "PBEsol+SOC": 0.07}, "added_as_percent_of_the_clean": {"r²SCAN": 16, "PBEsol": 15, "LAK": 16, "PBEsol+SOC": 14}, "agreement": "All 4 methods with a value have it raise the resistance, by 14% to 16%.", "in_r²SCAN": {"guest's_neighbours_within_1.25_times_its_shortest_bonds_A": {"Ir": [2.59, 2.59, 2.68, 2.68, 2.7, 2.73, 2.75, 2.75, 2.75, 2.75, 2.77, 2.83]}, "widening_over_the_clean_boundary_A": 0.01, "grains'_slide_from_the_start_A": 0.06, "largest_change_in_a_distance_under_3.5_A_from_the_start_A": 0.04, "guest's_Bader_charge_e": 1.37}, "notes_on_the_results": {"doubts": ["In r²SCAN and PBEsol and LAK and PBEsol+SOC this cell or the clean one lacks the second, refined self-consistent run, so their difference is less sure."]}}, {"guests_per_nm2": 3.03, "guests'_spacing_along_their_rows_and_between_those_A": [4.7, 7.0], "doubts": ["Some of these results are doubtful; see the notes after them."], "results": {"r²SCAN": {"specific_resistance_fOhm_m2": 0.66, "conductance_per_fOhm_m2": 0.8703, "perfect_crystal's_ballistic_conductance_per_fOhm_m2": 2.05, "percent_of_channels_reflected": 57.5, "program's_estimate_of_the_k_sum's_error_in_the_conductance_percent": 0.9}, "PBEsol": {"specific_resistance_fOhm_m2": 0.644, "conductance_per_fOhm_m2": 0.886, "perfect_crystal's_ballistic_conductance_per_fOhm_m2": 2.06, "percent_of_channels_reflected": 57.0, "program's_estimate_of_the_k_sum's_error_in_the_conductance_percent": 0.8}, "LAK": {"specific_resistance_fOhm_m2": 0.7, "conductance_per_fOhm_m2": 0.8363, "perfect_crystal's_ballistic_conductance_per_fOhm_m2": 2.02, "percent_of_channels_reflected": 58.5, "program's_estimate_of_the_k_sum's_error_in_the_conductance_percent": 0.8}, "PBEsol+SOC": {"specific_resistance_fOhm_m2": 0.694, "conductance_per_fOhm_m2": 0.8301, "perfect_crystal's_ballistic_conductance_per_fOhm_m2": 1.96, "percent_of_channels_reflected": 57.6, "program's_estimate_of_the_k_sum's_error_in_the_conductance_percent": 0.9}}, "clean_boundary's_specific_resistance_fOhm_m2": {"r²SCAN": 0.456, "PBEsol": 0.448, "LAK": 0.485, "PBEsol+SOC": 0.496}, "added_resistance_fOhm_m2": {"r²SCAN": 0.205, "PBEsol": 0.196, "LAK": 0.215, "PBEsol+SOC": 0.197}, "added_as_percent_of_the_clean": {"r²SCAN": 45, "PBEsol": 44, "LAK": 44, "PBEsol+SOC": 40}, "agreement": "All 4 methods with a value have it raise the resistance, by 40% to 45%.", "in_r²SCAN": {"guest's_neighbours_within_1.25_times_its_shortest_bonds_A": {"Ir": [2.59, 2.6, 2.67, 2.69, 2.71, 2.74, 2.75, 2.75, 2.76, 2.77, 2.78, 2.82]}, "widening_over_the_clean_boundary_A": 0.02, "grains'_slide_from_the_start_A": 0.09, "largest_change_in_a_distance_under_3.5_A_from_the_start_A": 0.08, "guest's_Bader_charge_e": 1.35}, "notes_on_the_results": {"doubts": ["In r²SCAN and PBEsol and LAK and PBEsol+SOC this cell or the clean one lacks the second, refined self-consistent run, so their difference is less sure."]}}, {"guests_per_nm2": 6.05, "guests'_spacing_along_their_rows_and_between_those_A": [3.8, 4.3], "doubts": ["Some of these results are doubtful; see the notes after them."], "results": {"r²SCAN": {"specific_resistance_fOhm_m2": 1.04, "conductance_per_fOhm_m2": 0.6547, "perfect_crystal's_ballistic_conductance_per_fOhm_m2": 2.05, "percent_of_channels_reflected": 68.1, "program's_estimate_of_the_k_sum's_error_in_the_conductance_percent": 0.8}, "PBEsol": {"specific_resistance_fOhm_m2": 0.99, "conductance_per_fOhm_m2": 0.6784, "perfect_crystal's_ballistic_conductance_per_fOhm_m2": 2.06, "percent_of_channels_reflected": 67.1, "program's_estimate_of_the_k_sum's_error_in_the_conductance_percent": 0.8}, "LAK": {"specific_resistance_fOhm_m2": 1.14, "conductance_per_fOhm_m2": 0.613, "perfect_crystal's_ballistic_conductance_per_fOhm_m2": 2.02, "percent_of_channels_reflected": 69.7, "program's_estimate_of_the_k_sum's_error_in_the_conductance_percent": 0.8}, "PBEsol+SOC": {"specific_resistance_fOhm_m2": 1.07, "conductance_per_fOhm_m2": 0.6323, "perfect_crystal's_ballistic_conductance_per_fOhm_m2": 1.96, "percent_of_channels_reflected": 67.7, "program's_estimate_of_the_k_sum's_error_in_the_conductance_percent": 0.9}}, "clean_boundary's_specific_resistance_fOhm_m2": {"r²SCAN": 0.456, "PBEsol": 0.448, "LAK": 0.485, "PBEsol+SOC": 0.496}, "added_resistance_fOhm_m2": {"r²SCAN": 0.585, "PBEsol": 0.542, "LAK": 0.652, "PBEsol+SOC": 0.574}, "added_as_percent_of_the_clean": {"r²SCAN": 128, "PBEsol": 121, "LAK": 135, "PBEsol+SOC": 116}, "agreement": "All 4 methods with a value have it raise the resistance, by 116% to 135%.", "in_r²SCAN": {"guest's_neighbours_within_1.25_times_its_shortest_bonds_A": {"Ir": [2.59, 2.59, 2.66, 2.66, 2.72, 2.75, 2.75, 2.76, 2.76, 2.76, 2.76, 2.81]}, "widening_over_the_clean_boundary_A": 0.03, "grains'_slide_from_the_start_A": 0.12, "largest_change_in_a_distance_under_3.5_A_from_the_start_A": 0.08, "guest's_Bader_charge_e": 1.34}, "notes_on_the_results": {"doubts": ["In r²SCAN and PBEsol and LAK and PBEsol+SOC this cell or the clean one lacks the second, refined self-consistent run, so their difference is less sure."]}}], "the_boundary": {"about": "In r²SCAN, for the clean boundary in the periodic bicrystal. A bond joins atoms within 3.28 Å. An atom is disturbed if its neighbours lie, as a root mean square, over a tenth of the shortest bond from their places in either grain.", "lattice_constants_A": [3.845, 3.845, 3.845], "energy_J_m2": 1.634, "excess_volume_A3_per_A2": 0.4, "repeat's_area_A2": 16.5, "the_boundary's_plane_is": "a mirror", "disturbed_atoms_per_nm2": 30.3, "net_bonds_missing_per_nm2": 18.2, "shortest_distances_A": {"bicrystal": {"Ir–Ir": 2.41}, "bulk": {"Ir–Ir": 2.72}}}, "structure_at_6.05_guests_per_nm2": {"guest's_place_among_the_atoms_between_counted_from_0": 13, "repeat_in_the_plane_A": [[3.845, 0.0, 0.0], [1.9225, 4.2988, 0.0]], "lower_crystal": {"fills_the_heights_below_A": 4.039, "vectors_A": [[-3.845, 0.0, 0.0], [-1.9225, -4.2988, 0.0], [-1.9225, -1.7195, 0.8598]], "atoms_A": [["Ir", 3.843, 1.245, 7.048]]}, "atoms_between_A": [["Ir", 3.843, 2.113, 4.454], ["Ir", 1.921, 0.384, 5.334], ["Ir", 1.921, 2.964, 6.197], ["Ir", 3.843, 1.255, 7.009], ["Ir", 3.843, 3.826, 7.916], ["Ir", 1.921, 2.112, 8.78], ["Ir", 3.843, 0.417, 9.581], ["Ir", 3.843, 2.959, 10.492], ["Ir", 1.921, 1.236, 11.398], ["Ir", 1.921, 3.795, 12.053], ["Ir", 3.844, 1.959, 13.313], ["Ir", 1.922, 3.643, 14.472], ["Ir", 1.922, 1.143, 15.193], ["W", 3.844, 2.805, 15.996], ["Ir", 3.844, 0.255, 16.936], ["Ir", 1.922, 1.973, 17.781], ["Ir", 3.844, 3.662, 18.618], ["Ir", 3.844, 1.079, 19.558], ["Ir", 1.922, 2.812, 20.362], ["Ir", 1.922, 0.241, 21.237], ["Ir", 3.844, 1.964, 22.106]], "upper_crystal": {"fills_the_heights_above_A": 22.526, "vectors_A": [[3.845, 0.0, 0.0], [1.9225, 4.2988, 0.0], [1.9225, 1.7195, 0.8598]], "atoms_A": [["Ir", 1.922, 2.817, 20.376]]}}, "run_times": ["r²SCAN relaxation between two leads, in our DFT code, 2 runs (37 atoms): 56 to 119 s each on 16 vCPUs (AMD EPYC).", "r²SCAN relaxation of a bicrystal and its third vector, in our DFT code (150 atoms): 469 s on 32 vCPUs (Intel Xeon).", "r²SCAN relaxation of a bicrystal and its third vector, in our DFT code (150 atoms): 14 s on one H100.", "r²SCAN relaxation between two leads, in our DFT code (185 atoms): 46 s on one H100.", "r²SCAN transmission in our DFT code (275 atoms): 601 s on one H100.", "PBEsol transmission in our DFT code (275 atoms): 382 s on one H100.", "LAK transmission in our DFT code (275 atoms): 654 s on one H100.", "PBEsol+SOC transmission in our DFT code, 2 runs (110 to 275 atoms): 366 to 3,077 s each on one H100.", "r²SCAN transmission in our DFT code, 2 runs (55 atoms): 413 to 1,248 s each on 16 vCPUs (AMD EPYC).", "PBEsol transmission in our DFT code, 2 runs (55 atoms): 478 to 511 s each on 16 vCPUs (AMD EPYC).", "LAK transmission in our DFT code, 2 runs (55 atoms): 448 to 2,665 s each on 16 vCPUs (AMD EPYC, Intel Xeon).", "PBEsol+SOC transmission in our DFT code, 2 runs (55 atoms): 3,068 to 3,460 s each on 32 vCPUs (Intel Xeon).", "r²SCAN relaxation of a bicrystal and its third vector, in our DFT code, 4 runs (30 to 60 atoms): 53 to 146 s each on 16 vCPUs (AMD EPYC).", "r²SCAN relaxation between two leads, in our DFT code (74 atoms): 110 s on 32 vCPUs (AMD EPYC).", "r²SCAN transmission in our DFT code (110 atoms): 1,319 s on 32 vCPUs (AMD EPYC).", "PBEsol transmission in our DFT code (110 atoms): 985 s on 32 vCPUs (Intel Xeon).", "LAK transmission in our DFT code (110 atoms): 943 s on 32 vCPUs (AMD EPYC)."]}